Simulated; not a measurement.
{"formula": "K2CuP", "space_group": "Cmcm", "property": "lattice thermal conductivity", "of": {"temperature_K": 600}, "method": {"name": "the phonons' Boltzmann equation with three-phonon, four-phonon and isotope scattering, and wave-like tunnelling between branches, on forces from r²SCAN+rVV10", "program": "The DFT code, phono3py 4.13 and FourPhonon 1.3, with our own scripts for the force constants", "known_error": "In our tests near 300 K, some in PBEsol, crystals that were too anharmonic for this method or had imaginary modes came out at 0.3 to 4 times the measured value."}, "notes": ["The crystal is taken as perfectly ordered, and any mixing of its elements on one kind of site, as in a solid solution, would usually lower the conductivity, and greatly if their masses differ widely.", "Wavevectors q are in the reciprocal axes of the conventional cell.", "The remaining notes are on the crystal's structure and ground state.", "The gap in r²SCAN+rVV10 is typically 20 to 30% too narrow, by our tests."], "caution": "Some of these results are doubtful; see the notes after them.", "structure": {"cell": {"a": 9.767, "b": 7.371, "c": 5.651}, "sites": [["K", "8g", 0.1684, 0.3571, 0.25], ["Cu", "4a", 0, 0, 0], ["P", "4c", 0, 0.7668, 0.25]], "relaxed_in": "r²SCAN+rVV10", "starting_structure": "a calculated one from the Materials Project"}, "values": {"conductivity_W_per_m_K": null}, "ground_state": {"method": "r²SCAN+rVV10", "program": "dft", "energy_above_hull_meV_per_atom": 0, "magnetic_order": "none"}, "notes_on_the_results": {"notes": ["The conductivity isn't settled, since in displacements as large as thermal motion's at 600 K the cubic forces are 36.0% of the harmonic ones, and we trust force constants of the lattice at rest only up to 30%. Its phonons' widths are on average 7.2% of their frequencies. The fitted force constants give no imaginary phonon.", "The solution itself came to 1.02 W/(m K), as a mean over directions. That and the figures below may be far off, and count as no values. In our tests, crystals that were too anharmonic mostly came out at 0.4 to 0.9 times their measured conductivities, but CuI at 4 times. The force constants were fitted to the forces in 140 randomly displaced supercells, with Born charges found by perturbation theory with r²SCAN.", "By direction, the solution came to 1.04 W/(m K) along a, 0.91 along b and 1.13 along c.", "The heat capacity is 1.61 MJ/(m³ K). In displacements as large as classical thermal motion's, the cubic forces are 36% of the harmonic ones. The strongest bonds set that figure, which says little of a loosely held atom. Over all the modes, most of which carry little heat, the phonons' widths are on average 7.2% of their frequencies, and would be 4.0% without four-phonon scattering. Four-phonon collisions make 23% of the scattering of those that carry the heat.", "Half of the heat is carried by phonons below 48 cm⁻¹, and nine tenths below 123, in a spectrum that reaches 374 and whose widest gap runs from 221 to 271. Half is carried by free paths of over 5.6 nm, in modes that hold 1.9% of the heat capacity. Half is carried by phonons that are faster than 2.4 km/s, and half by those that live longer than 2.1 ps. These medians follow whichever modes still carry the heat, so more scattering can raise them.", "By frequency, in steps of 20 cm⁻¹ from zero, the shares of the heat are 10, 27, 27, 12, 6, 6, 5 and 2%, with 4% above 160. By branch, counted from the lowest at each wavevector, the first 6 carry 25, 28, 22, 2, 1 and 1%, and the other 18 together 20%.", "These are the 8 modes with the largest shares of the heat on this mesh of 1,386 wavevectors, each with its number of equivalent wavevectors, its frequency, speed and lifetime, and their joint share: branch 2 at q = (1/7, 1/9, 1/11), ×8, 24 cm⁻¹, 3.4 km/s, 8.0 ps, 2.0%; branch 3 at q = (1/7, 0, 0), ×2, 22 cm⁻¹, 4.4 km/s, 13 ps, 1.6%; branch 3 at q = (1/7, 1/9, 1/11), ×8, 37 cm⁻¹, 4.3 km/s, 4.2 ps, 1.6%; branch 3 at q = (1/7, 0, 1/11), ×4, 27 cm⁻¹, 3.7 km/s, 8.3 ps, 1.3%; branch 3 at q = (0, 1/9, 0), ×2, 21 cm⁻¹, 4.2 km/s, 11 ps, 1.2%; branch 1 at q = (1/7, 1/9, 0), ×4, 18 cm⁻¹, 2.9 km/s, 13 ps, 1.2%; branch 3 at q = (0, 1/9, 1/11), ×4, 35 cm⁻¹, 4.5 km/s, 4.7 ps, 1.1%; branch 2 at q = (0, 1/9, 0), ×2, 16 cm⁻¹, 3.1 km/s, 17 ps, 1.1%. The modes nearest Γ also stand for the longer waves that the mesh misses, so their shares, and those of the lowest frequencies, depend on the mesh. The four-phonon rates are sampled at random, so the lifetime and share of a mode that is scattered mostly that way can be far off.", "It would be 33% higher without four-phonon scattering, the same with one isotope of each element, and the same by relaxation times, which treat every collision as resisting the flow. Tunnelling between modes gives 22% of it, or 0.22 W/(m K), which is left out of the shares of the heat above. Our own correction for the longest sound waves, which phono3py's mesh samples poorly, gives 6% of the conductivity. In grains of 100 nm, whose walls scatter every phonon, it is 0.94 W/(m K), or 92% as much. That includes 0.22 W/(m K) of tunnelling, which was calculated again with the walls' scattering added to the modes' widths. Of the heat in those grains, tunnelling aside, half is carried below 51 cm⁻¹ and nine tenths below 126, and the lowest three branches carry 73%. With tunnelling, the conductivity within such a grain is 0.94 W/(m K) along a, 0.83 along b and 1.05 along c. Tunnelling isn't calculated again for the mean values without four-phonon scattering and with one isotope of each element, but is held at 0.22 W/(m K).", "By the fitted force constants, the lowest optical mode at Γ is 81 cm⁻¹, moving the atoms mostly along a, with 91% of its kinetic energy on K; and the lowest mode of the waves that double the cell, at the zone-boundary point q = (1, 0, 0), is 50 cm⁻¹, moving the atoms mostly along c, with 54% of its kinetic energy on Cu, 23% on P and 22% on K. A mode can be low because its atoms are heavy, so these shares needn't show which atom is held most loosely.", "At 600 K its phonons are strongly damped. Heat then also shifts their frequencies, which is left out, and can change the value by a third or more.", "A separate calculation of its harmonic spectrum, by frozen waves, found no imaginary mode at its own wavevectors."]}, "run_times": {"this_property": ["Drawing of randomly displaced supercells: 1 s on 4 vCPUs (Intel Xeon).", "r²SCAN+rVV10 single point, 104 runs: from 8 s (32 atoms, 2×2×2 k-mesh) to 19 s (40 atoms, 12 k-points) on 16 vCPUs (AMD EPYC), summing to 21 min.", "r²SCAN+rVV10 single point, 40 runs: from 15 s (24 atoms, 2×2×2 k-mesh) to 22 s (32 atoms, 6 k-points) on 4 vCPUs (AMD EPYC), summing to 13 min.", "r²SCAN DFPT permittivity and Born charges with their ground state (8 atoms, 144 k-points, further k-points of its own for the field's response): 29 s on 16 vCPUs (AMD EPYC).", "phono3py and FourPhonon, phonon Boltzmann transport with three-phonon scattering and randomly sampled four-phonon processes, after a fit of force constants to given forces (8 atoms, 1,386 three-phonon q-points): 6.3 min on 16 vCPUs (AMD EPYC).", "Together these used 8.3 vCPU-hours."]}}